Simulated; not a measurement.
{"formula": "LuCd2", "space_group": "P6/mmm", "property": "relaxed structure and formation energy", "method": {"name": "r²SCAN", "program": "dft", "known_error": "On alloys and other crystals with few anions or none in our tests, it missed measured formation enthalpies by 0.05 eV per atom and volumes by 1.5% on average. Its competing phases and elements may have used any of our builds. Put on one zero, their energies agreed within 0.13 meV per atom in nine of ten, but about one magnetic run in fifty ended in another state."}, "notes": ["A learned potential took the relaxation's first steps, and DFT finished it. No distortion of lower symmetry was looked for, except any that an order of spins or orbitals brings, so the crystal may be unstable against one.", "The hull is built from a list of measured and predicted phases of these elements, in the same method. Most of those were relaxed by a learned potential and then loosely by DFT, which in a few left the potential's cell as it was.", "The states at the Fermi level are averaged over about 0.1 eV.", "The formation energy is relative to hcp Lu (ferromagnetic in r²SCAN, unlike the real metal; the moments lower that metal by about 25 meV per Lu atom) and hcp Cd."], "structure": {"cell": {"a": 4.876, "c": 3.359}, "sites": [["Lu", "1a", 0, 0, 0], ["Cd", "2d", "1/3", "2/3", 0.5]], "relaxed_in": "r²SCAN", "before_relaxation": {"source": "a calculated one from the Materials Project", "space_group": "P6/mmm", "cell": {"a": 4.866, "c": 3.384}, "sites": [["Lu", "1a", 0, 0, 0], ["Cd", "2d", "1/3", "2/3", 0.5]]}}, "values": {"formation_energy_eV_per_atom": -0.292, "energy_above_hull_meV_per_atom": 0, "cohesive_energy_eV_per_atom": 2.45, "band_gap_eV": 0.0, "states_at_fermi_level_per_eV_per_atom": 0.57, "unenhanced_sommerfeld_coefficient_mJ_per_K2_per_mol_of_atoms": 1.35, "density_g_per_cm3": 9.6, "volume_Å3_per_atom": 23.06, "magnetic_order": "none", "dimensions_of_bonding": 3, "is_polar": false, "nearest_neighbours_Å": {"Cd–Cd": 2.82, "Lu–Cd": 3.28}, "neighbours": {"Lu": "12 Cd at 3.28 Å and 2 Lu at 3.36 Å", "Cd": "5 Cd (3 at 2.82 and 2 at 3.36 Å) and 6 Lu at 3.28 Å"}, "lowest_mixture_of_other_formulas": [{"formula": "LuCd3", "space_group": "Cmcm", "share_of_atoms": 0.667, "formation_energy_eV_per_atom": -0.253, "structure_is_from": "the Materials Project"}, {"formula": "LuCd", "space_group": "Pm-3m", "share_of_atoms": 0.333, "formation_energy_eV_per_atom": -0.324, "structure_is_from": "the Materials Project"}], "energy_above_that_mixture_meV_per_atom": -16}, "notes_on_the_results": {"notes": ["No other structure of this formula was found to lie lower.", "The relaxed crystal is itself among the listed phases, one from the Materials Project, and the Materials Project or the COD lists a sample in its space group.", "No lower state came from starting with parallel or opposed spins."]}, "run_times": {"relaxation_and_ground_state": ["r²SCAN single point, 11 runs: from 6 s (3 atoms, 704 k-points, light settings) to 38 s (6 atoms, 352 k-points, spin-polarised, light settings) on 4 vCPUs (Intel Xeon), summing to 2.6 min.", "r²SCAN relaxation (3 atoms, 704 k-points, 6 steps): 13 s on 4 vCPUs (Intel Xeon).", "r²SCAN relaxation (3 atoms, 3,920 k-points, 6 steps): 6 s on 16 vCPUs (AMD EPYC).", "r²SCAN single point with band energies (3 atoms, 768 k-points, bands at 272 k-points): 7 s on 4 vCPUs (Intel Xeon).", "Together these used 13 vCPU-minutes."]}}